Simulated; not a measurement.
{"formula": "AgCu2TeSe", "space_group": "P2_1/m", "property": "plasma frequency and Fermi velocity", "method": {"name": "r²SCAN", "program": "The DFT code and BoltzTraP2 26.3.1", "known_error": "In our tests on 28 metals, its plasma frequencies missed the measured ones by 13% in the median and were mostly too high, most of all in the magnets Fe and FeSn, at 1.7 and 2.6 times the measured."}, "notes": ["BoltzTraP2 interpolated the bands from 258 irreducible k-points. The sums over the Fermi surface are at 300 K, without spin–orbit coupling. The plasma frequency is Drude's, unscreened. All electrons are taken to have one mean free path λ, which isn't calculated. Correlations that make electrons heavier are left out."], "structure": {"cell": {"a": 6.617, "b": 4.021, "c": 7.862, "beta": 90.34}, "sites": [["Ag", "2e", 0.1983, 0.25, 0.1285], ["Cu", "2e", 0.4858, 0.25, 0.3835], ["Cu", "2e", 0.5065, 0.25, 0.8735], ["Te", "2e", 0.7623, 0.25, 0.1465], ["Se", "2e", 0.7321, 0.25, 0.6163]], "relaxed_in": "r²SCAN", "starting_structure": "a calculated one from the Alexandria database"}, "values": {"plasma_frequency_eV": 3.11, "rms_fermi_velocity_1e5_m_per_s": 4.35, "resistivity_times_mean_free_path_1e-16_ohm_m2": 24.0, "lowest_plasma_frequency_eV": 1.43, "highest_plasma_frequency_eV": 3.7, "resistivity_times_mean_free_path_along_best_axis_1e-16_ohm_m2": 15.8, "resistivity_times_mean_free_path_along_worst_axis_1e-16_ohm_m2": 83.5}, "ground_state": {"method": "r²SCAN", "program": "dft", "energy_above_hull_meV_per_atom": 44, "magnetic_order": "none"}, "notes_on_the_results": {"notes": ["The plasma frequency is 3.70 eV along c, 3.64 along b and 1.43 along a, with a root mean square of 3.11. On their own k-mesh, these sums have 0.41 states per eV and atom at the Fermi level.", "The resistivity times λ is 15.8 × 10⁻¹⁶ Ω m² along b, 20.1 along c and 83.5 along a, with a harmonic mean of 24.0."]}, "run_times": {"this_property": ["r²SCAN single point with band energies, 3 runs (10 atoms, 216 k-points): from 12 s (bands at 104 k-points) to 25 s (bands at 320 k-points) on 16 vCPUs (AMD EPYC), summing to 56 s.", "BoltzTraP2, band interpolation and Boltzmann transport, 2 runs (10 atoms): 4 s (6 bands, 104 irreducible k-points) and 4 s (5 bands, 258 irreducible k-points) on 4 vCPUs (AMD EPYC).", "Together these used 15 vCPU-minutes."]}}